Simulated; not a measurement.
{"formula": "Na2Te4O9", "space_group": "P-1", "property": "refractive index and optical absorption", "method": {"name": "r²SCAN by independent particles, moved to HSE06's gap, without excitons, local fields, phonons or spin–orbit coupling", "program": "dft", "known_error": "In our tests on 54 crystals with direct gaps over 1.2 eV, it missed the refractive index measured below the gap by 3% on average, while Abbe numbers were about a quarter too high, and absorption near the edge was often only half the measured."}, "notes": ["If p, d or f levels of Te form a band edge, spin–orbit coupling mixes them, which can brighten a weak or forbidden transition, though not one that parity forbids, and can shrink the spread between polarisations.", "Coordinates of k are in the reciprocal axes of the conventional cell.", "The remaining notes are on the crystal's structure and ground state.", "The gap in r²SCAN is typically 20 to 30% too narrow, by our tests."], "values": {"refractive_index_at_long_wavelengths": 2.01, "electronic_permittivity": 4.03, "refractive_index_at_589_nm": 2.07, "refractive_index_at_589_nm_by_polarisation": {"at 49° from b": 1.97, "at 50° from c": 2.05, "at 38° from a": 2.19}, "birefringence_at_long_wavelengths": 0.192, "birefringence_at_589_nm": 0.219, "abbe_number": 22, "onset_of_direct_absorption_at_1_per_μm_eV": 4.38, "onset_above_band_gap_eV": 0.13, "onset_of_direct_absorption_at_10_per_μm_eV": 4.53, "direct_absorption_at_589_nm_per_μm": 0, "efficiency_of_an_ideal_solar_cell_0.5_μm_thick_by_direct_absorption_percent": 0.0}, "structure": {"cell": {"a": 6.901, "b": 7.389, "c": 10.528, "alpha": 109.88, "beta": 90.44, "gamma": 110.11}, "sites": [["Na", "2i", 0.0194, 0.3221, 0.3641], ["Na", "2i", 0.477, 0.7187, 0.4877], ["Te", "2i", 0.0133, 0.7864, 0.9912], ["Te", "2i", 0.0276, 0.8276, 0.3317], ["Te", "2i", 0.4572, 0.1326, 0.7841], ["Te", "2i", 0.4788, 0.2946, 0.1955], ["O", "2i", 0.0342, 0.3386, 0.8589], ["O", "2i", 0.0366, 0.3743, 0.5963], ["O", "2i", 0.0598, 0.996, 0.8845], ["O", "2i", 0.2815, 0.3588, 0.0927], ["O", "2i", 0.2846, 0.1861, 0.6665], ["O", "2i", 0.3322, 1.0007, 0.1135], ["O", "2i", 0.3387, 0.8311, 0.3343], ["O", "2i", 0.3388, 0.842, 0.7001], ["O", "2i", 0.3638, 0.3593, 0.3534]], "relaxed_in": "r²SCAN", "starting_structure": "a calculated one from the Materials Project"}, "ground_state": {"method": "r²SCAN", "program": "dft", "energy_above_hull_meV_per_atom": 0, "magnetic_order": "none"}, "notes_on_the_results": {"notes": ["Every transition is moved up by 0.73 eV, which makes the least direct gap 4.38 eV, as in HSE06. The band gap in HSE06 is 4.25 eV, and without phonons nothing is absorbed between the two.", "The transition across r²SCAN's least direct gap, at a point near k = (0.06, −0.42, 0.48), is weak: its Kane energy 2|p|²/m is 0.30 eV, as a mean over polarisations. The first transition at that point whose mean Kane energy is 1 eV or more lies 0.62 eV higher.", "Some polarisation reaches 1 per μm at 4.38 eV, and at 4.47 eV all of them do, a spread of 0.09 eV. The first polarisation lies at 47° from b and the last at 43° from c, 70° apart.", "Up to 11 eV, the mean ε₂, smoothed by 0.1 eV, has a peak of 5.1 at 7.2 eV.", "The onsets share the error of HSE06's gap. In our tests on crystals other than halides to which it gave 4 to 6 eV, HSE06 missed 14 measured band gaps by 0.4 eV on average, nearly always too narrow, and 28 edges of absorption by as much, either way."]}, "run_times": {"this_property": ["HSE06 single point with band energies (30 atoms, 18 k-points, bands at 10 k-points): 54 s on 16 vCPUs (AMD EPYC).", "r²SCAN single point with independent-particle optics (30 atoms, 48 k-points, 233 bands, k·p interpolation between the k-points): 66 s on 16 vCPUs (AMD EPYC).", "r²SCAN single point with independent-particle optics (30 atoms, 48 k-points, 1 k-point for the optics, 55 empty bands): 29 s on 16 vCPUs (AMD EPYC).", "Together these used 40 vCPU-minutes."]}}